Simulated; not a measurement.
{"formula": "CuWO4", "space_group": "P-1", "property": "a calculation that gave no result", "of": "relaxed structure and ground state", "method": {"name": "SCAN", "program": "VASP 6.6.1", "in_general": "The crystal is relaxed with density functional theory in VASP, a plane-wave PAW code, using SCAN, a meta-GGA functional, with spin. DFT starts from a learned potential's guess (PET-MAD or PET-OMat) where that lies near the starting structure, and from the starting structure too where the guess goes far. A few collinear magnetic orders are tried wherever a moment survives, and the relaxation keeps the starting symmetry unless such an order lowers it. All this is at 0 K, for perfectly ordered crystals, without zero-point energy, spin–orbit coupling, a Hubbard U or long-range dispersion forces. VASP gives the energies, forces and stresses, and our own optimiser moves the atoms and the cell, with the stress corrected for the finite cutoff."}, "notes": ["Its times may leave out other runs that it had begun."], "structure": {"relaxed_in": null, "starting_structure": "a measured one from the Crystallography Open Database", "before_relaxation": {"space_group": "P-1", "cell": {"a": 4.71, "b": 4.885, "c": 5.845, "alpha": 88.35, "beta": 82.8, "gamma": 87.49}, "sites": [["Cu", "2i", 0.0065, 0.2445, 0.3392], ["W", "2i", 0.4775, 0.2553, 0.8271], ["O", "2i", 0.2365, 0.9015, 0.3802], ["O", "2i", 0.2527, 0.4255, 0.6433], ["O", "2i", 0.2825, 0.9465, 0.909], ["O", "2i", 0.2845, 0.4271, 0.1222]]}}, "notes_on_the_results": {"notes": ["The electrons did not reach self-consistency."]}, "run_times": {"this_calculation": ["VASP, SCAN single point, 6 runs (12 atoms, light settings): from 1.9 min (40 k-points) to 23 min (40 k-points, spin-polarised) on 4 vCPUs (Intel Xeon), summing to 65 min.", "VASP, SCAN single point, 10 runs (spin-polarised): from 9.4 min (12 atoms, 160 k-points) to 39 min (24 atoms, 80 k-points) on 16 vCPUs, summing to 3.0 h.", "The learned potential PET-OMat, finite-difference Hessian to precondition DFT's relaxation, 2 runs: 11 s (12 atoms) and 12 s (24 atoms) on 4 vCPUs (AMD EPYC).", "VASP, SCAN relaxation (12 atoms, 40 k-points, spin-polarised, 5 steps): 18 min on 16 vCPUs (AMD EPYC).", "VASP, SCAN relaxation (24 atoms, 80 k-points, spin-polarised, 3 steps): 63 min on 32 vCPUs (Intel Xeon).", "VASP, SCAN single point, with its SCF unconverged, 14 runs (24 atoms, spin-polarised, light settings): from 11 min (20 k-points) to 24 min (24 k-points) on 16 vCPUs, summing to 3.6 h.", "VASP, check of an input that wasn't run, unfinished, 7 runs: 1 to 3 s each on 16 vCPUs, summing to 14 s.", "VASP, check of an input that wasn't run, unfinished, 2 runs: 2 to 3 s each on 32 vCPUs.", "VASP, SCAN relaxation, with its SCF unconverged (24 atoms, 80 k-points, spin-polarised): 50 min on 32 vCPUs (AMD EPYC).", "VASP, SCAN single point with band energies, with its SCF unconverged, 2 runs (24 atoms, 80 k-points, spin-polarised): 21 to 31 min each on 32 vCPUs.", "Together these used 203 vCPU-hours."]}}